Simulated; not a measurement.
{"formula": "La2Ir3ZnP4", "space_group": "P-4m2", "property": "Bader charges", "method": {"name": "r²SCAN, with Bader's analysis of the density", "program": "our DFT code", "known_error": "In our tests on over 100 crystals, our DFT code's and VASP's mean charges of an element differed by 0.01 e in the median, and by about 0.3 e at most, in perchlorates, where our DFT code's match a calculation with all the electrons."}, "notes": ["Sites are numbered by element in the order of the structure's list, and are given only where an element's atoms differ by 0.05 e or more.", "A Bader charge is not an oxidation state: in a salt it's usually smaller, and in an alloy it also counts how the atoms share the space.", "Our own script averages the atoms' charges, and gives any maximum of the density on a bond between two like atoms of a non-metal or metalloid to those atoms.", "Electrons between the atoms, as in an electride, count as an atom's unless the density has a maximum there.", "The values leave out spin–orbit coupling."], "structure": {"cell": {"a": 4.247, "c": 9.611}, "sites": [["La", "2g", 0, 0.5, 0.2576], ["Ir", "1a", 0, 0, 0], ["Ir", "2g", 0, 0.5, 0.6087], ["Zn", "1b", 0.5, 0.5, 0], ["P", "1c", 0.5, 0.5, 0.5], ["P", "1d", 0, 0, 0.5], ["P", "2g", 0, 0.5, 0.8617]], "relaxed_in": "r²SCAN", "starting_structure": "a calculated one from the Alexandria database"}, "values": {"mean_charges_e": {"La": 1.59, "Ir": -0.68, "Zn": 0.53, "P": -0.42}, "charges_of_unlike_sites_e": {"Ir1": -0.74, "Ir2": -0.66, "P1": -0.18, "P2": -0.17, "P3": -0.66}, "mean_basin_volumes_Å3": {"La": 19.6, "Ir": 19.4, "Zn": 12.4, "P": 15.9}}, "ground_state": {"method": "r²SCAN", "program": "our DFT code", "energy_above_hull_meV_per_atom": 67, "magnetic_order": "none"}, "run_times": {"this_property": ["Our DFT code, r²SCAN single point with Bader charges (10 atoms, 512 k-points): 31 s on 4 vCPUs (AMD EPYC)."]}}